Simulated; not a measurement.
{"formula": "Sc2CuSb", "space_group": "Amm2", "property": "Bader charges", "method": {"name": "r²SCAN, with Bader's analysis of the density", "program": "our DFT code", "known_error": "In our tests on over 100 crystals, our DFT code's and VASP's mean charges of an element differed by 0.01 e in the median, and by about 0.3 e at most, in perchlorates, where our DFT code's match a calculation with all the electrons."}, "notes": ["A Bader charge is not an oxidation state: in a salt it's usually smaller, and in an alloy it also counts how the atoms share the space.", "Our own script averages the atoms' charges, and gives any maximum of the density on a bond between two like atoms of a non-metal or metalloid to those atoms.", "Electrons between the atoms, as in an electride, count as an atom's unless the density has a maximum there.", "The values leave out spin–orbit coupling."], "caution": "The crystal's structure or ground state is in some doubt; see the notes after the results.", "values": {"mean_charges_e": {"Sc": 1.5, "Cu": -1.35, "Sb": -1.65}, "mean_basin_volumes_Å3": {"Sc": 12.8, "Cu": 24.6, "Sb": 33.0}}, "structure": {"cell": {"a": 4, "b": 3.94, "c": 10.535}, "sites": [["Sc", "2a", 0, 0, 0], ["Sc", "2b", 0.5, 0, 0.2954], ["Cu", "2a", 0, 0, 0.7415], ["Sb", "2b", 0.5, 0, 0.5778]], "relaxed_in": "r²SCAN", "starting_structure": "a calculated one from the Alexandria database"}, "ground_state": {"method": "r²SCAN", "program": "our DFT code", "energy_above_hull_meV_per_atom": 88, "magnetic_order": "ferromagnetic", "kind_of_order_is_decided_in_this_method": false}, "notes_on_the_results": {"notes": ["The remaining notes are on the crystal's structure and ground state.", "The magnetic order is undecided, since the lowest states are too close to rank with confidence. DFT often gives a metal weak moments that the real one lacks, so this one's may not be real."]}, "run_times": {"this_property": ["Our DFT code, r²SCAN single point with Bader charges (4 atoms, 3,024 k-points, spin-polarised): 51 s on 16 vCPUs (AMD EPYC)."]}}